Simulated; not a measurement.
{"formula": "Y6InGe2Se3", "space_group": "C2/m", "property": "Bader charges", "method": {"name": "r²SCAN+rVV10, with Bader's analysis of the density", "program": "our DFT code", "known_error": "In our tests on over 100 crystals, our DFT code's and VASP's mean charges of an element differed by 0.01 e in the median, and by about 0.3 e at most, in perchlorates, where our DFT code's match a calculation with all the electrons."}, "notes": ["Sites are numbered by element in the order of the structure's list, and are given only where an element's atoms differ by 0.05 e or more.", "A Bader charge is not an oxidation state: in a salt it's usually smaller, and in an alloy it also counts how the atoms share the space.", "Our own script averages the atoms' charges, and gives any maximum of the density on a bond between two like atoms of a non-metal or metalloid to those atoms.", "Electrons between the atoms, as in an electride, count as an atom's unless the density has a maximum there."], "structure": {"cell": {"a": 18.278, "b": 4.102, "c": 8.416, "beta": 105.86}, "sites": [["Y", "4i", 0.1713, 0, 0.571], ["Y", "4i", 0.1706, 0, 0.0907], ["Y", "4i", 0.5006, 0, 0.2628], ["In", "2a", 0, 0, 0], ["Ge", "4i", 0.3355, 0, 0.6727], ["Se", "2c", 0, 0, 0.5], ["Se", "4i", 0.333, 0, 0.1717]], "relaxed_in": "r²SCAN+rVV10", "starting_structure": "a calculated one from the Alexandria database"}, "values": {"mean_charges_e": {"Y": 1.71, "In": -1.6, "Ge": -2.06, "Se": -1.5}, "charges_of_unlike_sites_e": {"Y1": 1.73, "Y2": 1.72, "Y3": 1.67}, "mean_basin_volumes_Å3": {"Y": 16.5, "In": 37.4, "Ge": 34.8, "Se": 32.6}}, "ground_state": {"method": "r²SCAN+rVV10", "program": "our DFT code", "energy_above_hull_meV_per_atom": 95, "magnetic_order": "none"}, "run_times": {"this_property": ["Our DFT code, r²SCAN+rVV10 single point with Bader charges (12 atoms, 288 k-points): 36 s on 16 vCPUs (Intel Xeon)."]}}